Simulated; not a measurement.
{"formula": "Ti2AlC", "space_group": "P6_3/mmc", "property": "plasma frequency and Fermi velocity", "method": {"name": "r²SCAN", "program": "The DFT code and BoltzTraP2 26.3.1", "known_error": "In our tests on 28 metals, its plasma frequencies missed the measured ones by 13% in the median and were mostly too high, most of all in the magnets Fe and FeSn, at 1.7 and 2.6 times the measured."}, "notes": ["BoltzTraP2 interpolated the bands from 144 irreducible k-points. The sums over the Fermi surface are at 300 K, without spin–orbit coupling. The plasma frequency is Drude's, unscreened. All electrons are taken to have one mean free path λ, which isn't calculated. Correlations that make electrons heavier are left out."], "values": {"plasma_frequency_eV": 3.95, "rms_fermi_velocity_1e5_m_per_s": 5.18, "resistivity_times_mean_free_path_1e-16_ohm_m2": 16.7, "lowest_plasma_frequency_eV": 2.23, "highest_plasma_frequency_eV": 4.57, "resistivity_times_mean_free_path_along_best_axis_1e-16_ohm_m2": 12.4, "resistivity_times_mean_free_path_along_worst_axis_1e-16_ohm_m2": 53.4}, "structure": {"cell": {"a": 3.055, "c": 13.717}, "sites": [["Ti", "4f", "1/3", "2/3", 0.5834], ["Al", "2c", "1/3", "2/3", 0.25], ["C", "2a", 0, 0, 0]], "relaxed_in": "r²SCAN", "starting_structure": "a calculated one from the Materials Project"}, "ground_state": {"method": "r²SCAN", "program": "dft", "energy_above_hull_meV_per_atom": 0, "magnetic_order": "none"}, "notes_on_the_results": {"notes": ["The plasma frequency is 4.57 eV in the ab plane and 2.23 along c, with a root mean square of 3.95.", "The resistivity times λ is 12.4 × 10⁻¹⁶ Ω m² in the ab plane and 53.4 along c, with a harmonic mean of 16.7."]}, "run_times": {"this_property": ["r²SCAN single point with band energies, 2 runs (8 atoms, 507 k-points): 5 s (bands at 81 k-points) and 14 s (bands at 144 k-points) on 4 vCPUs.", "r²SCAN single point with band energies (8 atoms, 507 k-points, bands at 320 k-points): 6 s on 16 vCPUs (Intel Xeon).", "BoltzTraP2, band interpolation and Boltzmann transport, 2 runs (8 atoms, 6 bands): 5 s (144 irreducible k-points) and 6 s (81 irreducible k-points) on 4 vCPUs (AMD EPYC).", "Together these used 3.6 vCPU-minutes."]}}